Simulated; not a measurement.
{"formula": "NaYb2TaO6", "space_group": "Pmn2_1", "property": "relaxed structure and formation energy", "method": {"name": "r²SCAN", "program": "our DFT code", "known_error": "On oxides and halides in our tests, it missed measured formation enthalpies by 0.07 eV per atom and volumes by 1% on average. Its competing phases and elements may have used any of our builds. Put on one zero, their energies agreed within 0.13 meV per atom in nine of ten, but about one magnetic run in fifty ended in another state."}, "notes": ["A learned potential took the relaxation's first steps, and DFT finished it. No distortion of lower symmetry was looked for, except any that an order of spins or orbitals brings, so the crystal may be unstable against one.", "The values with spin–orbit coupling rest on a further run, with no atom moved and the spins started along c. All the others leave it out. In our tests on six compounds, our DFT code and VASP differed by 0.01 eV per atom on average in the coupling's effect on the formation energy.", "The hull is built from a list of measured and predicted phases of these elements, in the same method. Most of those were relaxed by a learned potential and then loosely by DFT, which in a few left the potential's cell as it was.", "In our tests the cohesive energies of 22 transition metals missed by 0.4 eV per atom on average, and a compound carries its elements' errors in proportion.", "A label such as O1 counts that element's sites, in the structure's order.", "The formation energy is relative to bcc Na, fcc Yb, bcc Ta and O₂ molecules.", "r²SCAN binds trivalent Yb too weakly, by about 0.6 eV for each Yb atom beyond its usual error, and divalent YbCl₂ by 0.4, in our tests against measurement. It also puts Yb's filled 4f levels too high, which narrows the gap of a compound of divalent Yb or closes it.", "Beside the open 4f shell of trivalent Ce, Eu or Yb, the gap in r²SCAN usually opens at the 4f levels, and was 4 to 8 times too narrow in our tests on five oxides.", "With spin–orbit coupling a gap in r²SCAN is usually too narrow, so it needn't be nearer the real one than the gap without.", "r²SCAN can choose the wrong magnetic order, or give one to a crystal that really has none."], "caution": "Some of these results are doubtful; see the notes after them.", "values": {"formation_energy_eV_per_atom": -3.146, "energy_above_hull_meV_per_atom": 38, "cohesive_energy_eV_per_atom": 6.16, "band_gap_eV": 0.77, "gap_is_direct": true, "least_direct_gap_eV": 0.77, "density_g_per_cm3": 7.95, "volume_Å3_per_atom": 13.49, "magnetic_order": "ferromagnetic", "kind_of_order_is_decided_in_this_method": false, "net_moment_μB_per_formula_unit": 2.0, "formation_energy_with_spin_orbit_eV_per_atom": -3.168, "band_gap_with_spin_orbit_eV": 0.58, "dimensions_of_bonding": 3, "is_polar": true, "nearest_neighbours_Å": {"Ta–O": 1.95, "Na–O": 2.13, "Yb–O": 2.19}, "neighbours": {"Na": "4 O (1 at 2.13, 1 at 2.18 and 2 at 2.42 Å) [NaO₄, with angles of 71, 89, 114 and 152°]", "Yb": "6 O at 2.19 to 2.31 Å [YbO₆ octahedron, angles 72 to 112°]", "Ta": "6 O at 1.95 to 2.03 Å [TaO₆ octahedron, angles 84 to 95°]", "O1 and O2": "1 Ta at 1.95 to 1.97 Å, 1 Na at 2.13 to 2.18 Å and 2 Yb at 2.26 to 2.31 Å", "O3": "1 Ta at 2.03 Å, 2 Yb at 2.19 and 2.29 Å and 1 Na at 2.42 Å", "O4": "1 Ta at 1.99 Å and 2 Yb at 2.20 and 2.23 Å"}, "shortest_distances_of_other_pairs_Å": {"Na–Yb": 3.2, "Yb–Ta": 3.26, "Na–Ta": 3.43, "Yb–Yb": 3.61}, "lowest_mixture_of_other_formulas": [{"formula": "Yb2O3", "space_group": "Ia-3", "share_of_atoms": 0.5, "formation_energy_eV_per_atom": -3.469, "structure_is_from": "the Materials Project"}, {"formula": "NaTaO3", "space_group": "Pnma", "share_of_atoms": 0.5, "formation_energy_eV_per_atom": -2.898, "structure_is_from": "the Materials Project"}], "energy_above_that_mixture_meV_per_atom": 38}, "structure": {"cell": {"a": 8.877, "b": 5.464, "c": 5.562}, "sites": [["Na", "2a", 0, 0.1714, 0], ["Yb", "4b", 0.2036, 0.2575, 0.4679], ["Ta", "2a", 0, 0.7537, 0.46], ["O", "2a", 0, 0.0713, 0.629], ["O", "2a", 0, 0.4437, 0.2856], ["O", "4b", 0.1576, 0.9129, 0.2469], ["O", "4b", 0.1616, 0.607, 0.6634]], "relaxed_in": "r²SCAN", "before_relaxation": {"source": "a guess, made by putting other elements into another crystal's structure, and relaxing or resizing it with learned potentials", "space_group": "P2_1/c", "cell": {"a": 5.439, "b": 5.599, "c": 10.266, "beta": 120.94}, "sites": [["Na", "2a", 0, 0, 0], ["Yb", "4e", 0.2013, 0.0088, 0.7058], ["Ta", "2d", 0.5, 0, 0.5], ["O", "4e", 0.1808, 0.1694, 0.4948], ["O", "4e", 0.192, 0.7227, 0.8483], ["O", "4e", 0.4855, 0.1938, 0.3318]]}}, "notes_on_the_results": {"notes": ["The lowest orders that were compared lie within 1 meV per magnetic atom of each other, so in this method the crystal would order only below about 10 K, if at all, unless other pairs of spins couple more strongly.", "The crystal's relaxation moved far from the starting structure.", "The crystal's relaxation began in space group P2_1/c with 20 atoms in the primitive cell, and didn't keep that symmetry.", "Through its 4 O, Na shares edges with 2 Yb and 1 Ta, and corners with 4 Yb and 2 Ta. Through its 6 O, Yb shares edges with 1 Na, 1 Yb and 2 Ta, and corners with 2 Na, 4 Yb (Yb–O–Yb 125 to 129°) and 2 Ta. Through its 6 O, Ta shares edges with 1 Na and 4 Yb, and corners with 2 Na and 4 Yb.", "Another structure of this formula, one built by analogy with a form of NaLa₂TaO₆, in space group Pnnm, lies 5 meV per atom above the crystal, which counts as a tie, and has nearly the same volume.", "The magnetic order is undecided, since the lowest states are too close to rank with confidence.", "The gap depends on the order: in r²SCAN and on the same k-points, another state, with opposed spins and no net moment, has a gap that is 0.16 eV wider.", "The band gap is direct, at Γ. Both edges of the gap belong to the minority spin."]}, "run_times": {"relaxation_and_ground_state": ["The learned potential PET-MAD, first guess at the structure, which DFT may not use (20 atoms): 13 s on 4 vCPUs (AMD EPYC).", "Our DFT code, r²SCAN single point, 2 runs (20 atoms): 18 s (64 k-points, light settings) and 57 s (36 k-points, spin-polarised) on 4 vCPUs (Intel Xeon).", "Our DFT code, r²SCAN single point, 24 runs (spin-polarised): from 15 s (20 atoms, 64 k-points, light settings) to 2.1 min (20 atoms, 160 k-points) on 16 vCPUs (Intel Xeon), summing to 17 min.", "Our DFT code, r²SCAN relaxation, 10 runs (spin-polarised): from 39 s (20 atoms, 72 k-points, 7 steps) to 1.9 min (20 atoms, 72 k-points, 10 steps) on 16 vCPUs (Intel Xeon), summing to 12 min.", "Our DFT code, r²SCAN single point with band energies, 3 runs (20 atoms, spin-polarised): from 35 s (48 k-points, bands at 18 k-points) to 1.7 min (160 k-points, bands at 150 k-points) on 16 vCPUs (Intel Xeon), summing to 3.5 min.", "Our DFT code, r²SCAN+SOC single point with band energies, 2 runs (20 atoms, 48 k-points): 87 s (with a search for the band edges over many further k-points) and 2.0 min (bands at 18 k-points) on 16 vCPUs (Intel Xeon).", "Together these used 9.6 vCPU-hours."]}}